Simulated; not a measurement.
{"formula": "CaLa2ZrAs4", "space_group": "P2/m", "property": "orbital make-up of the electronic states", "method": {"name": "r²SCAN+rVV10, with Löwdin's projections of the states", "program": "our DFT code", "known_error": "In our tests on 61 crystals, our DFT code and VASP agreed within 0.05 eV on a centre and 1 point on a share nine times in ten, but another choice of orbitals often changes a share by 10 to 60% of itself, and typically moves a centre by 0.1 eV, or by 0.3 for an early metal's d and 0.7 for a metal's p."}, "notes": ["Our DFT code projects the states on free atoms' orbitals, made orthogonal by Löwdin's method, and our own script averages over energy, so counts and shares are approximate.", "A shell's centre is the mean energy of the middle 80% of its filled states, over all its element's atoms, and its marks are the means around their 10% and 90% points. Its count includes its share of the bonds, so a formally empty shell has one too.", "Energies are from the Fermi level, and states are counted down to −12 eV, or −17 for La 5d, Zr 4d, As 4s and As 4p. A shell may have gaps between its marks, so its centre is a mean and needn't be a level. Weight in a distant band can pull a mark far out, and the centre too.", "Densities of states are of both spins, and are converged to about 5%, except beside narrow peaks and in dips. Those at the Fermi level are averaged over about 0.1 eV, so beside a steep edge they take in its tail.", "The rest of the states lies in shells that aren't named, such as most elements' outer s, or in no orbital, as between the atoms. Most metals' empty p shells aren't projected on, so their neighbours' counts and shares take in part of that weight.", "The empty d shell of Ca is projected on for the shares, and not for the counts.", "The d shells of Ca and La are wide enough to take in part of the neighbours' states, so their weight in the filled states and at the Fermi level can be too high.", "The f shell of La is empty in the free atom, so its count is mixed in from other states, and its weight in the filled states and at the Fermi level depends much on the projection."], "structure": {"cell": {"a": 7.186, "b": 4.182, "c": 7.292, "beta": 109.22}, "sites": [["Ca", "1a", 0, 0, 0], ["La", "1e", 0.5, 0.5, 0], ["La", "1g", 0.5, 0, 0.5], ["Zr", "1f", 0, 0.5, 0.5], ["As", "2m", 0.2257, 0, 0.7315], ["As", "2n", 0.2325, 0.5, 0.2591]], "relaxed_in": "r²SCAN+rVV10", "starting_structure": "a calculated one from the Alexandria database"}, "values": {"filled_shells": {"La 5d": {"electrons_per_atom": 2.0, "centre_eV": null, "lower_mark_eV": null, "upper_mark_eV": -0.9}, "La 4f": {"electrons_per_atom": 0.2, "centre_eV": -1.32, "lower_mark_eV": -4.6, "upper_mark_eV": -0.4}, "Zr 4d": {"electrons_per_atom": 2.7, "centre_eV": null, "lower_mark_eV": null, "upper_mark_eV": -1.1}, "As 4s": {"electrons_per_atom": 1.6, "centre_eV": -9.94, "lower_mark_eV": -10.5, "upper_mark_eV": -9.1}, "As 4p": {"electrons_per_atom": 4.0, "centre_eV": -1.93, "lower_mark_eV": -3.3, "upper_mark_eV": -0.7}}, "states_at_the_fermi_level_per_eV_per_atom": 0.12, "mean_states_per_eV_per_atom_in_ranges_from_the_fermi_level": {"−1.5 to 0 eV": 0.66, "−0.3 to 0 eV": 0.14, "0 to 0.3 eV": 0.11, "0 to 1.5 eV": 0.28}, "shares_at_the_fermi_level_percent": {"As 4p": 46, "La 5d": 22, "Zr 4d": 18, "La 4f": 7, "Ca 3d": 4, "the rest": 3}, "states_at_the_fermi_level_per_eV_per_atom_of_its_element": {"Ca 3d": 0.036, "La 5d": 0.11, "La 4f": 0.033, "Zr 4d": 0.18, "As 4s": 0.001, "As 4p": 0.11}}, "ground_state": {"method": "r²SCAN+rVV10", "program": "our DFT code", "energy_above_hull_meV_per_atom": 65, "magnetic_order": "none"}, "notes_on_the_results": {"notes": ["Part of La 5d lies far down, among the s bands, which pull its lower mark down to −9.0 eV, and can pull its centre too, which comes out at −2.57 eV, so neither is given as a value.", "Part of Zr 4d lies far down, among the s bands, which pull its lower mark down to −6.7 eV, and can pull its centre too, which comes out at −2.29 eV, so neither is given as a value.", "Within 1.5 eV of the Fermi level the density of states, per eV and atom and averaged over about 0.1 eV, is highest (1.20) at the lower end of that range. Within 1.5 eV of the Fermi level it is lowest (0.11) at +0.05 eV."]}, "run_times": {"this_property": ["Our DFT code, r²SCAN+rVV10 single point with density of states, 2 runs (8 atoms, 270 k-points, 1,600-point k-mesh for the density of states): 35 to 36 s each on 16 vCPUs (AMD EPYC).", "Of these, the runs added for the analysis of the shells (methods run: r²SCAN+rVV10) used 9.3 vCPU-minutes.", "Of these, the runs added for the analysis of the Fermi level (methods run: r²SCAN+rVV10) used 9.6 vCPU-minutes.", "A calculation may also rest on runs that weren't added for it."]}}